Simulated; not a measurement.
{"formula": "Sc2MgSn3", "space_group": "C2/c", "property": "Bader charges", "method": {"name": "r²SCAN, with Bader's analysis of the density", "program": "our DFT code", "known_error": "In our tests on over 100 crystals, our DFT code's and VASP's mean charges of an element differed by 0.01 e in the median, and by about 0.3 e at most, in perchlorates, where our DFT code's match a calculation with all the electrons."}, "notes": ["A Bader charge is not an oxidation state: in a salt it's usually smaller, and in an alloy it also counts how the atoms share the space.", "Our own script averages the atoms' charges, and gives any maximum of the density on a bond between two like atoms of a non-metal or metalloid to those atoms.", "Electrons between the atoms, as in an electride, count as an atom's unless the density has a maximum there.", "The values leave out spin–orbit coupling."], "values": {"mean_charges_e": {"Sc": 1.39, "Mg": 1.47, "Sn": -1.42}, "mean_basin_volumes_Å3": {"Sc": 13.0, "Mg": 7.7, "Sn": 34.6}}, "structure": {"cell": {"a": 15.706, "b": 5.976, "c": 5.946, "beta": 99.75}, "sites": [["Sc", "8f", 0.1642, 0.1336, 0.0818], ["Mg", "4e", 0, 0.4163, 0.25], ["Sn", "4e", 0, 0.9158, 0.25], ["Sn", "8f", 0.1707, 0.3674, 0.578]], "relaxed_in": "r²SCAN", "starting_structure": "a calculated one from the Alexandria database"}, "ground_state": {"method": "r²SCAN", "program": "our DFT code", "energy_above_hull_meV_per_atom": 58, "magnetic_order": "none"}, "run_times": {"this_property": ["Our DFT code, r²SCAN single point with Bader charges (12 atoms, 405 k-points): 23 s on 16 vCPUs (AMD EPYC)."]}}